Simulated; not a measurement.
{"formula": "GaIBr", "space_group": "P1", "property": "spin–orbit splittings at the band edges", "method": {"name": "r²SCAN with spin–orbit coupling", "program": "dft", "known_error": "In our tests on 11 semiconductors with no atom heavier than tellurium, r²SCAN's split-off energies were typically 5% under the measured ones (in Carrier and Wei, arXiv:cond-mat/0403409), while its gaps are usually too narrow, and its spin splittings have had only one test against measurement (Sakano et al., arXiv:1205.3005)."}, "notes": ["The bands, and so the gap, were made self-consistent with spin–orbit coupling, with no atom moved.", "Coordinates of k are in the reciprocal axes of the conventional cell.", "The remaining notes are on the crystal's structure and ground state.", "The gap of a halide in r²SCAN+rVV10 is typically 25 to 35% too narrow, by our tests.", "With spin–orbit coupling a gap in r²SCAN+rVV10 is usually too narrow, so it needn't be nearer the real one than the gap without."], "values": {"r²SCAN_gap_without_the_coupling_eV": 2.29, "r²SCAN_gap_with_the_coupling_eV": 2.16, "valence_top_at": "near k = (0.44, 0.06, 0.4)", "conduction_bottom_at": "near k = (0.25, 0.25, 0.25)", "valence_spin_splitting_meV": 41, "valence_spin_splitting_coefficient_α_eV_Å": 0.22, "conduction_spin_splitting_meV": 45}, "structure": {"cell": {"a": 5.282, "b": 6.472, "c": 6.657, "alpha": 78.8, "beta": 82.23, "gamma": 81.75}, "sites": [["Ga", "1a", 0, 0, 0], ["Ga", "1a", 0.3292, 0.1392, 0.1371], ["I", "1a", 0.1318, 0.7414, 0.7568], ["I", "1a", 0.6687, 0.8226, 0.2992], ["Br", "1a", 0.2259, 0.3653, 0.3736], ["Br", "1a", 0.6635, 0.2804, 0.8594]], "relaxed_in": "r²SCAN+rVV10", "starting_structure": "a calculated one from the Open Quantum Materials Database"}, "ground_state": {"method": "r²SCAN+rVV10", "program": "dft", "energy_above_hull_meV_per_atom": 10, "magnetic_order": "none"}, "notes_on_the_results": {"notes": ["Without the coupling, the valence edge at the zone-boundary point k = (0.5, 0, 0.5) has three levels within 827 meV. With it, the second pair of levels there lies 429 meV lower than the first, and the third 982 meV lower. The closest fit to one threefold level has a split-off energy of 451 meV. That doesn't count as a value, since levels so far apart may be unrelated, and fit by chance.", "Without the coupling, the conduction edge isn't a threefold level that lies clear of the other bands, so it gets no split-off energy.", "Spins at the valence edge: the band's two branches lie 41 meV apart. The edge lies 0.147 Å⁻¹ from the zone-boundary point k = (0.5, 0, 0.5), where time reversal makes them meet, and 16 meV higher than the band there. Near that point they part by 2αk, with a linear coefficient α of 0.22 eV Å roughly along [2 0 1], 0.13 roughly along [2 2 −3], and next to nothing at right angles to both. The spins mix Rashba's pattern with a radial one. Their component along any one axis makes up at most 79% of their squared length, with each direction of k weighted by its splitting squared. But the spin–orbit field that splits the branches keeps less to one axis than the spins do, since they follow it more fully along some axes than along others. The field's share, which is the largest α² over the sum of α² along α's three principal axes, is 74%, and counts as the overall share. Rashba's pattern makes up 48% of the spins' squared length, with the same weights.", "Spins at the conduction edge: the band's two branches lie 45 meV apart, with their spins roughly along [2 3 3]. The edge is a valley away from the k-points at which time reversal makes them meet, so it has no linear coefficient. Of such points the band comes nearest to the edge at the zone-boundary point k = (0, 0.5, 0), 337 meV higher, near which its branches part by 2αk, with α of 0.18 eV Å roughly along [3 1 −2] and next to nothing across it."]}, "run_times": {"this_property": ["r²SCAN single point, 2 runs (6 atoms): 10 s (45 k-points) and 22 s (180 k-points) on 4 vCPUs (Intel Xeon).", "r²SCAN single point with band energies (6 atoms, 45 k-points, bands at 176 k-points): 9 s on 16 vCPUs (Intel Xeon).", "r²SCAN single point with band energies, 2 runs (6 atoms, 45 k-points): 18 s (bands at 60 k-points) and 19 s (bands at 75 k-points) on 4 vCPUs (Intel Xeon).", "r²SCAN+SOC single point with band energies (6 atoms, 45 k-points, with a search for the band edges over many further k-points): 48 s on 16 vCPUs (Intel Xeon).", "Together these used 20 vCPU-minutes."]}}